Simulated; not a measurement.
{"material": "amorphous Sn₇₃Hf₂₇ oxide", "family": "amorphous oxide semiconductors", "design": {"base": "Sn", "second": "Hf", "second_percent": 27, "third": null, "third_percent": 0, "fourth": null, "fourth_percent": 0}, "nominal_atomic_percent": {"Hf": 9.0, "O": 66.67, "Sn": 24.33}, "method": "One cell of this glass, which learned potentials quenched from the melt and DFT then relaxed. One cell's values scatter about the glass's. Springs kept the hot anions from pairing. So fast a quench leaves more disorder than a real glass has, and the composition may really crystallise or unmix. VASP then calculated the cells in r²SCAN+rVV10 at one k-point, without spin. A cell counts as relaxed if no force is over 0.15 eV/Å. A learned potential proposes how the ions follow a strain or a field, and directions in which it slides are pinned. That can leave one cell's modulus a fifth too high. The moduli are Voigt's averages, an upper bound. Neighbours are counted within 1.32 times the cation's usual distance to its three nearest anions, and their means are over the cations. The mean bond length averages each kind of bond's median. The formation energy is from the elements' crystals and molecules, whose runs had their own cutoff and k-meshes, with no correction. The electrons' responses are plain r²SCAN's. ε∞ is from our DFT code, by perturbation theory on a 3×3×3 mesh, with the cells as VASP had relaxed them. The ions' part of κ is VASP's, with Born charges from a finite field at one k-point. The spectrum is VASP's, of independent electrons on a 3×3×3 mesh, with the empty bands raised by HSE06's shift. Tauc's line is fitted where α is 30,000 to 200,000 per cm, and no gap is given where it ends well below the cells' lowest transitions. The index is at 633 nm, from our DFT code's ε∞, with that spectrum's dispersion.", "check_against_measurements": {"summary": "Against measurements on dense films and bulk glasses of oxides and oxynitrides, this method's mean error, and its root-mean-square error in a change, were: density 1% low and 5% (45 cases); Young's modulus 18% low and 21% (29 cases); index 1% high and 3% (34 cases); dielectric constant κ 3% low and 37% (76 cases); Tauc gap 13% low and 23% (31 cases, and 1 with no value). Over amorphous materials of all sorts, they were 1% high and 2% for 50 bond lengths, and 1% high and 13% for 53 coordination numbers. No formation energy or thermal conductivity was compared. Those cases had ε∞ from VASP's finite field at one k-point, so the index and κ with our DFT code's ε∞ haven't been compared with measurements.", "properties": {"density": {"bar": "met", "least_change_taken_as_resolved": "12%"}, "Young's modulus": {"bar": "missed, with an error in a change of 21% (23% among films), against a bar of 11% and 64% for predicting no change", "least_change_taken_as_resolved": "26%"}, "refractive index": {"bar": "missed, with an error in a change of 4.1% among films, against a bar of 3.5% and 19% for predicting no change", "least_change_taken_as_resolved": "7%"}, "dielectric constant κ": {"bar": "missed, with an error in a change of 37% (45% among films), against a bar of 15% and 90% for predicting no change", "least_change_taken_as_resolved": "57%"}, "mean bond length": {"bar": "missed, with an error in a change of 2.7% among films, against a bar of 2% and 22% for predicting no change", "least_change_taken_as_resolved": "4%"}, "mean coordination number": {"bar": "missed, with an error in a change of 13% (15% among films), against a bar of 10% and 69% for predicting no change", "least_change_taken_as_resolved": "17%"}}}, "atoms_in_the_cell": {"Hf": 9, "O": 66, "Sn": 24}, "density_g_per_cm3": 7.492, "youngs_modulus_gpa": 128.624, "mean_coordination": 6.061, "mean_bond_length_angstrom": 2.079, "formation_energy_ev_per_atom": -2.26, "static_dielectric_constant": 18.912, "refractive_index": 2.133, "bulk_modulus_gpa": 128.68, "shear_modulus_gpa": 48.231, "electronic_dielectric_constant": 4.378, "hse06_gap_between_levels_at_gamma_ev": 3.068, "failures": [], "structure_from_the_learned_potential": {"cubic_cell_side_angstrom": 10.734, "positions_angstrom": {"Hf": [[3.718, 4.609, 2.504], [9.395, 8.236, 10.018], [4.836, 8.01, 2.869], [1.609, 6.539, 9.977], [8.449, 9.136, 2.731], [0.274, 0.761, 1.833], [1.36, 3.378, 4.312], [9.519, 0.982, 5.06], [6.209, 10.7, 7.079]], "O": [[5.352, 0.767, 5.487], [6.695, 8.571, 3.543], [8.665, 5.607, 5.735], [10.704, 6.958, 0.284], [2.149, 0.445, 0.899], [9.058, 6.827, 8.602], [7.152, 2.642, 0.247], [4.195, 9.209, 9.676], [9.277, 4.114, 8.541], [8.994, 8.255, 4.486], [1.987, 3.151, 8.544], [5.475, 4.993, 1.309], [2.247, 8.377, 4.452], [5.2, 4.41, 4.029], [4.995, 0.641, 0.31], [5.525, 1.422, 2.79], [8.527, 7.734, 1.227], [3.177, 9.811, 6.663], [7.36, 8.37, 9.692], [0.636, 6.838, 3.147], [6.258, 5.791, 6.696], [8.948, 2.868, 5.619], [4.279, 3.382, 6.276], [5.782, 7.752, 1.081], [2.07, 1.664, 5.788], [2.972, 5.192, 10.714], [1.933, 10.674, 3.246], [7.284, 2.837, 3.617], [2.194, 8.255, 0.747], [6.719, 0.023, 9.136], [10.226, 4.278, 3.452], [7.755, 7.988, 6.709], [0.005, 9.962, 10.534], [9.323, 1.947, 1.535], [7.568, 5.911, 3.294], [0.116, 7.335, 6.38], [0.071, 10.157, 5.444], [4.7, 6.666, 8.808], [6.768, 2.123, 7.63], [3.292, 2.527, 3.57], [10.5, 9.592, 2.332], [2.786, 5.048, 4.503], [8.156, 10.655, 6.231], [4.689, 3.391, 9.257], [10.281, 1.405, 7.132], [0.452, 1.949, 10.702], [0.971, 5.699, 8.431], [0.213, 1.749, 3.716], [0.41, 4.45, 0.087], [3.511, 2.861, 1.053], [1.656, 4.203, 2.404], [3.502, 6.579, 2.494], [1.972, 8.202, 8.867], [8.51, 0.346, 3.441], [9.827, 9.44, 8.285], [8.817, 4.842, 1.116], [1.884, 0.397, 8.72], [3.09, 6.663, 6.56], [4.083, 9.708, 2.388], [4.585, 0.933, 8.148], [6.875, 5.68, 9.898], [7.391, 10.3, 1.254], [5.179, 7.035, 4.707], [0.657, 4.732, 5.802], [8.996, 1.604, 9.411], [5.584, 8.754, 7.383]], "Sn": [[10.103, 5.599, 7.304], [1.563, 8.609, 2.571], [3.159, 2.056, 7.451], [6.784, 7.039, 8.258], [5.979, 9.56, 10.644], [9.332, 3.219, 10.632], [1.527, 6.559, 5.153], [7.206, 6.154, 1.197], [10.64, 0.512, 8.929], [7.387, 1.505, 2.005], [4.499, 5.389, 5.759], [2.045, 3.236, 10.497], [7.224, 7.104, 4.985], [9.507, 8.883, 6.378], [3.771, 0.972, 1.977], [5.202, 2.46, 4.54], [8.66, 2.508, 7.589], [2.33, 9.792, 10.164], [2.054, 10.404, 5.23], [4.926, 5.132, 10.089], [10.715, 5.414, 1.854], [3.705, 8.233, 7.775], [5.878, 1.825, 9.565], [8.441, 4.298, 4.237]]}}, "structure_relaxed_by_dft": {"cubic_cell_side_angstrom": 10.69, "positions_angstrom": {"Hf": [[3.643, 4.636, 2.441], [9.378, 8.187, 10.05], [4.844, 7.991, 2.913], [1.788, 6.739, 9.95], [8.483, 9.069, 2.76], [0.156, 0.682, 1.74], [1.325, 3.362, 4.285], [9.538, 0.961, 5.057], [6.157, 10.639, 7.004]], "O": [[5.341, 0.775, 5.406], [6.708, 8.558, 3.594], [8.677, 5.575, 5.741], [0.101, 6.977, 0.319], [2.033, 0.417, 0.873], [9.035, 6.737, 8.629], [6.966, 2.581, 0.284], [4.403, 8.917, 9.585], [9.23, 4.068, 8.494], [9.006, 8.211, 4.505], [1.939, 3.248, 8.493], [5.408, 4.966, 1.298], [2.262, 8.372, 4.42], [5.15, 4.42, 3.961], [4.644, 0.469, 0.187], [5.434, 1.421, 2.705], [8.527, 7.655, 1.27], [3.318, 9.789, 6.552], [7.367, 8.276, 9.674], [0.66, 6.833, 3.094], [6.269, 5.721, 6.626], [8.934, 2.828, 5.608], [4.27, 3.368, 6.234], [5.791, 7.689, 1.138], [2.034, 1.7, 5.77], [2.953, 5.209, 0.021], [1.997, 0.04, 3.232], [7.217, 2.811, 3.648], [2.22, 8.437, 0.599], [6.655, 10.68, 9.098], [10.183, 4.312, 3.449], [7.809, 7.907, 6.736], [10.19, 10.082, 0.023], [9.234, 2.007, 1.524], [7.518, 5.873, 3.317], [0.159, 7.299, 6.373], [0.131, 10.112, 5.464], [4.679, 6.512, 8.666], [6.693, 2.084, 7.582], [3.252, 2.563, 3.541], [10.552, 9.48, 2.442], [2.751, 5.035, 4.424], [8.122, 10.584, 6.216], [4.619, 3.333, 9.171], [10.228, 1.343, 7.169], [0.398, 1.926, 10.593], [1.011, 5.811, 8.509], [0.186, 1.747, 3.691], [0.286, 4.393, 0.086], [3.438, 2.833, 1.009], [1.614, 4.191, 2.33], [3.42, 6.651, 2.442], [2.102, 8.353, 8.768], [8.546, 0.34, 3.391], [9.913, 9.338, 8.322], [8.728, 4.823, 1.128], [1.878, 0.461, 8.714], [3.051, 6.601, 6.483], [4.028, 9.641, 2.368], [4.49, 0.887, 8.107], [6.841, 5.598, 9.871], [7.286, 10.247, 1.32], [5.155, 7.014, 4.716], [0.682, 4.692, 5.82], [8.854, 1.608, 9.395], [5.628, 8.664, 7.255]], "Sn": [[10.134, 5.563, 7.336], [1.701, 8.567, 2.494], [3.112, 2.12, 7.436], [6.827, 6.926, 8.231], [6.031, 9.46, 10.625], [9.232, 3.232, 10.563], [1.488, 6.54, 5.068], [7.151, 6.104, 1.227], [10.564, 0.494, 9.01], [7.334, 1.5, 2.029], [4.474, 5.351, 5.71], [1.946, 3.278, 10.452], [7.222, 7.072, 5.012], [9.527, 8.843, 6.405], [3.611, 0.978, 2.035], [5.175, 2.474, 4.473], [8.596, 2.448, 7.561], [2.817, 9.99, 10.043], [2.096, 10.388, 5.2], [4.891, 5.056, 10.022], [10.652, 5.419, 1.814], [3.751, 8.142, 7.621], [5.787, 1.763, 9.517], [8.41, 4.275, 4.256]]}}, "run_times": ["r²SCAN response to a field in our DFT code, 4 runs (99 to 102 atoms): 30 to 39 s each on one H100."]}